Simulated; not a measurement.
{"formula": "IrPd3B2", "space_group": "C2/m", "property": "Mössbauer parameters", "of": {"nucleus": "193Ir"}, "method": {"name": "r²SCAN", "program": "dft", "known_error": "These runs use's own PAW data, which differ from the ground state's."}, "notes": ["Spin–orbit coupling is left out, which can move the gradients at and beside Ir. In our tests it moved some heavy elements' by next to nothing, and Bi's in Bi₂Se₃ by over half.", "The line was fitted to shifts from −2.26 to +0.26 mm/s, so one outside that range may be further off."], "structure": {"cell": {"a": 12.274, "b": 3.331, "c": 8.317, "beta": 116.57}, "sites": [["Ir", "4i", 0.0754, 0, 0.1801], ["Pd", "4i", 0.1721, 0, 0.5417], ["Pd", "4i", 0.2818, 0, 0.9041], ["Pd", "4i", 0.4373, 0, 0.2898], ["B", "4i", 0.1111, 0, 0.9352], ["B", "4i", 0.3701, 0, 0.655]], "relaxed_in": "r²SCAN", "starting_structure": "a calculated one from the Alexandria database"}, "values": {"sites": {"Ir": {"isomer_shift_mm_per_s": 0.27, "quadrupole_splitting_mm_per_s": -3.82, "Vzz_1e21_V_per_m2": -24.0, "asymmetry": 0.44, "Vzz_axis": "towards a neighbouring B"}}}, "ground_state": {"method": "r²SCAN", "program": "dft", "energy_above_hull_meV_per_atom": 45, "magnetic_order": "none"}, "notes_on_the_results": {"notes": ["The parameters are for atoms at rest. Velocities are for the γ ray of 73 keV. The splitting has the sign of eQVzz, for the ground level's tabulated quadrupole moment Q of +751 mb (Stone, IAEA, INDC(NDS)-0833, 2021).", "By Löwdin's projections in the DFT code, Ir's d orbitals hold 7.87 electrons, and dxy + dx²−y² − (dxz + dyz)/2 − dz² is −0.08, with z along the axis of Vzz. These counts move charge from anions to cations, so they compare only between sites with like neighbours, and to about 0.03 electron. A positive imbalance makes Vzz more positive, but uneven p orbitals, which aren't counted, often outweigh it.", "The isomer shift is against Ir metal, from the density at the nucleus by a straight line that is fitted to the measured shifts of 7 sites. So few sites make the known error itself unsure, and five of them are complex ions, which we calculated in salts of our own choice."]}, "run_times": {"this_property": ["r²SCAN single point with electric field gradients (12 atoms, 1,323 k-points): 3.1 min on 4 vCPUs (Intel Xeon).", "r²SCAN single point with electric field gradients on a coarser k-mesh as a check (12 atoms, 735 k-points): 1.7 min on 4 vCPUs (Intel Xeon).", "r²SCAN single point (12 atoms, 735 k-points): 37 s on 16 vCPUs (Intel Xeon).", "Together these used 29 vCPU-minutes."]}}